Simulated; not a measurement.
{"formula": "Rb2NiSb2", "space_group": "Cmcm", "property": "effective masses", "method": {"name": "r²SCAN+rVV10 without spin–orbit coupling or phonons, as the bare bands' conductivity masses, averaged over each edge's carriers at 300 K", "program": "The DFT code and BoltzTraP2 26.3.1"}, "notes": ["A carrier's mass is the harmonic mean over directions.", "The distance to the next band is the least at one k-point, among the states within 0.1 eV of the edge.", "Values are capped at 50 mₑ. A heavier mass is only rough, and the interpolation's noise can make it far too light.", "Coordinates of k are in the reciprocal axes of the conventional cell.", "The remaining notes are on the crystal's structure and ground state.", "Without spin–orbit coupling, a narrow gap in r²SCAN+rVV10 of a compound of Sb, Te, Hg or Tl can be too wide as well as too narrow."], "caution": "Some of these results are doubtful; see the notes after them.", "structure": {"cell": {"a": 7.352, "b": 14.24, "c": 6.341}, "sites": [["Rb", "4c", 0, 0.1994, 0.25], ["Rb", "4c", 0, 0.6095, 0.25], ["Ni", "4a", 0, 0, 0], ["Sb", "8g", 0.1901, 0.9036, 0.25]], "relaxed_in": "r²SCAN+rVV10", "starting_structure": "a calculated one from the Open Quantum Materials Database"}, "values": {"electron_mass_mₑ": 0.27, "electron_masses_by_direction_mₑ": {"along a": 0.1, "along c": 0.85, "along b": 24}, "electron_density_of_states_mass_mₑ": 1.3, "effective_density_of_conduction_states_at_300_K_per_cm3": 3.5e+19, "conduction_bottom_at": "near k = (0.49, 0, 0)", "distance_to_the_next_conduction_band_eV": 0.17, "hole_mass_mₑ": 6.4, "hole_masses_by_direction_mₑ": {"along c": 2.2, "along b": "over 50", "along a": "over 50"}, "hole_density_of_states_mass_mₑ": 12, "effective_density_of_valence_states_at_300_K_per_cm3": 1.1e+21, "valence_top_at": "Γ", "distance_to_the_next_valence_band_eV": 0.26}, "ground_state": {"method": "r²SCAN+rVV10", "program": "dft", "energy_above_hull_meV_per_atom": 33, "magnetic_order": "none"}, "notes_on_the_results": {"notes": ["The valence band comes within 0.02 eV of its top at a point near k = (0.49, 0, 0) too.", "Holes, whose edge lies at Γ: 2.18 mₑ along c, 260 along b and 290 along a, with a harmonic mean of 6.45. Their band comes within 0.02 eV of that edge at a point near k = (0.49, 0, 0), where the gap counts as direct. Their density-of-states mass, with all bands and valleys, is 12.1 mₑ. At the edge's own wavevector, the next band lies 0.58 eV lower. Among the states within 0.1 eV of the edge, that vertical distance falls to about 0.26 eV.", "HSE06 puts the valence top at zone-boundary point k = (0.5, 0.5, 0.5), so the holes' masses may differ from these.", "The gap of these bands, 0.37 eV, is well under HSE06's with spin–orbit coupling, 1.21, but HSE06 can overstate the gaps of such compounds, so either may be the nearer."], "on_the_method": {"known_error": "We have no test on bands as narrow as its holes', whose masses depend strongly on the functional, and whose real carriers often hop as small polarons."}}, "run_times": {"this_property": ["r²SCAN+rVV10 single point with band energies, 6 runs (10 atoms, 96 k-points): from 11 s (bands at 36 k-points) to 39 s (bands at 320 k-points) on 16 vCPUs (Intel Xeon), summing to 2.5 min.", "r²SCAN+rVV10 single point with band energies (10 atoms, 96 k-points, bands at 1 k-point): 21 s on 4 vCPUs (Intel Xeon).", "BoltzTraP2, band interpolation and Boltzmann transport (10 atoms, 6 bands, 741 irreducible k-points): 14 s on 4 vCPUs (Intel Xeon).", "Together these used 43 vCPU-minutes."]}}